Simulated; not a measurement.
{"material": "amorphous SiO₂/largely crystalline HfO₂ with an oxide layer of 75% Ti and 25% Li", "family": "dipole layers between amorphous silica and largely crystalline hafnia", "design": {"dopant": "Li", "codopant": "Ti", "share": 75}, "added_cations_1e14_per_cm2": {"Li": 1.81, "Ti": 5.44}, "method": "Learned potentials made this structure. NEP89 quenched the two films, and PET-MAD relaxed them, and then, with every mass set to 25 u, melted the middle of the stack at 5000 K, held it at 3200 K for 4.5 ps, cooled it to 1400 K in 9 ps and then to 100 K, and relaxed it. r²SCAN at 500 eV (PAW, Γ point, dipole correction) then relaxed it for up to 12 steps, towards 0.12 eV/Å. Atoms tagged 0 stayed where the potentials put them, and those tagged 2 moved as one body. The undoped stacks' and crystalline oxides' values were calculated beforehand in the DFT code, with the same PAW files. A threshold shift is the vacuum step of a blank, which is the same stack with a layer of HfO₂, less this stack's.", "check_against_measurements": "This method missed its check: for six elements, differences between mean shifts were 0.32 V off, where 0.25 was allowed and predicting no change gives 0.44. That supports a large change's direction, and not its size. The other quantities are unchecked. No measured shift was compared for Li. Measured with Ti alone, in other stacks: about +0.25 V for 1 nm of its oxide (Maeng et al., Applied Physics Letters 96, 082905, 2010).", "limits": "There is no silicon channel, gate metal or fixed charge, and the layer was put at the interface by hand. The potentials have no explicit long-range electrostatics. PET-MAD's energies favour large dipoles more than r²SCAN's do, so it probably exaggerates differences between layers. The slab's free faces can set its gap. The melt's height is fixed by an assumed volume for each oxide, which the added thickness mostly repeats.", "note": "This is one small glass. Its step scatters from glass to glass by 0.6 to 1.2 V, depending on the layer, so only the mean of many is a prediction. A state's shares are as the DFT code divides it among the atoms, and another division would give other shares.", "zero_of_the_shifts": "The blank only adds HfO₂ to HfO₂, which should shift nothing, yet its vacuum step lies 0.26 ± 0.05 V from that of the stack with no layer, for an unknown cause. So the zero of these shifts is unsure by about that much, and those from the blank were mostly more negative than the measured ones.", "threshold_shift_of_all_cells_V": {"mean": -0.454, "standard_error": 0.077, "cells": 128, "mean_from_the_stack_with_no_layer": -0.189}, "r2SCAN": {"vacuum_step_hafnia_less_silica_eV": -1.129, "slab_gap_eV": 2.837, "highest_filled_state_shares": {"Si": 0.0, "O": 0.94, "Hf": 0.06, "Li": 0.0, "Ti": 0.0}, "lowest_empty_state_shares": {"Si": 0.0, "O": 0.18, "Hf": 0.02, "Li": 0.0, "Ti": 0.8}, "threshold_shift_V": -1.273, "largest_force_left_eV_per_angstrom": 0.091, "dopants": {"Li": {"effective_coordination_number": 2.43, "oxygen_bond_angstrom": 1.962, "share_of_its_oxygens_on_Si": 0.33, "share_of_its_oxygens_on_Hf": 0.5}, "Ti": {"effective_coordination_number": 4.04, "oxygen_bond_angstrom": 1.838, "share_of_its_oxygens_on_Si": 0.32, "share_of_its_oxygens_on_Hf": 0.59}}, "Si_O_Si_bridges": 42, "oxygens_on_one_Si": 12, "O_O_bonds": 0}, "structure_from_the_learned_potentials": {"cell_angstrom": [10.5, 10.5, 29.0], "elements": "Si O O O O O Si Si Si O O Si O O O O Si O Si O O Si Si O O O Si O O Si O O Si Si O Si O Si O O Si Si Si O O O O O Si O O O O O O O O O Si O O O Si O Si O Si O O O Si O Hf Hf Hf O O O O O O O O O O O O Hf Hf Hf O O Hf Hf Hf O Hf Hf O Hf Hf O O O O O Hf O O O Hf Hf O Hf O O O Hf O Hf O O O O O O O O Hf O O O O O O Hf Hf Hf O Hf O O O O O Li Ti O O O O Ti O Ti O Ti Li Ti O O O O O Ti O", "tags": "111000101110100101011000000101000111100011001001010100101011011010010101222211222112211111121122212121211122111121112212211112222212212122211122111111111111111111111", "positions_angstrom": [[7.849, 4.556, 15.255], [9.337, 5.083, 9.965], [5.704, 8.854, 10.353], [1.648, 9.165, 5.83], [3.771, 7.743, 5.452], [7.476, 1.032, 6.093], [1.006, 0.431, 14.3], [8.667, 5.42, 8.506], [3.413, 8.932, 14.097], [0.733, 0.928, 12.758], [6.489, 2.601, 11.134], [5.131, 8.196, 6.239], [8.75, 1.533, 12.21], [7.151, 5.95, 8.386], [3.136, 3.356, 7.395], [6.391, 0.577, 12.755], [9.757, 3.975, 6.484], [5.574, 6.779, 11.917], [4.71, 3.02, 7.367], [3.527, 2.509, 17.335], [1.552, 4.381, 9.545], [0.182, 9.459, 6.446], [2.316, 7.725, 6.148], [6.136, 0.165, 8.115], [9.752, 8.157, 6.109], [8.655, 4.036, 7.672], [6.038, 0.501, 6.556], [1.179, 5.924, 14.16], [9.465, 2.635, 5.679], [0.236, 4.477, 10.522], [4.958, 1.707, 6.429], [1.26, 6.576, 5.729], [10.224, 6.617, 6.294], [4.697, 7.964, 11.288], [3.286, 7.597, 14.985], [5.041, 2.319, 10.436], [7.456, 4.823, 13.71], [5.891, 5.716, 7.397], [1.317, 1.88, 8.697], [0.708, 3.971, 7.201], [5.991, 10.295, 9.691], [3.575, 3.466, 12.825], [0.189, 0.71, 8.856], [9.818, 6.382, 7.865], [5.855, 1.926, 16.399], [0.458, 9.828, 8.022], [9.933, 0.17, 5.73], [4.788, 0.715, 10.323], [9.016, 1.282, 6.446], [3.863, 2.99, 11.293], [6.062, 6.858, 6.223], [10.496, 0.437, 10.428], [9.345, 1.273, 8.067], [4.539, 5.926, 8.289], [3.574, 7.534, 10.159], [2.402, 7.455, 7.759], [0.006, 2.979, 11.062], [9.585, 5.311, 5.556], [10.243, 1.518, 11.642], [8.389, 3.022, 15.309], [4.741, 8.423, 7.81], [1.943, 9.624, 13.966], [1.777, 4.996, 12.972], [5.104, 2.772, 8.912], [7.29, 1.257, 11.621], [5.697, 9.625, 5.733], [1.774, 3.389, 8.266], [6.392, 4.675, 16.115], [5.662, 4.224, 6.798], [9.626, 8.253, 17.526], [3.788, 7.325, 8.565], [7.408, 0.284, 10.331], [4.375, 4.538, 23.108], [7.875, 9.79, 23.126], [6.125, 1.874, 22.011], [7.875, 0.758, 21.734], [0.805, 3.059, 17.467], [8.417, 7.002, 12.411], [6.126, 8.496, 23.495], [4.376, 3.285, 21.523], [7.878, 8.54, 21.541], [9.52, 7.139, 19.917], [10.169, 0.18, 15.13], [6.123, 5.685, 23.541], [6.122, 0.439, 23.547], [6.444, 7.141, 14.801], [6.157, 1.774, 19.976], [6.187, 6.838, 16.779], [8.056, 8.211, 19.21], [4.254, 5.606, 19.472], [5.853, 7.192, 19.89], [4.375, 0.758, 21.726], [5.572, 1.023, 14.437], [0.802, 10.479, 19.65], [4.374, 9.792, 23.123], [0.874, 0.759, 21.727], [0.875, 4.539, 23.113], [4.277, 2.118, 19.228], [4.377, 8.537, 21.54], [8.928, 9.322, 15.927], [7.873, 4.538, 23.112], [8.201, 0.457, 17.467], [2.625, 0.442, 23.544], [3.902, 8.723, 12.523], [9.329, 9.886, 19.656], [7.091, 10.494, 15.363], [2.626, 7.128, 22.02], [9.621, 3.246, 23.486], [7.895, 2.807, 18.261], [4.437, 5.872, 17.422], [0.888, 3.557, 19.415], [9.753, 6.217, 17.698], [9.628, 8.498, 23.497], [8.026, 1.021, 19.437], [9.916, 4.757, 19.063], [7.285, 8.546, 17.028], [7.875, 6.013, 21.728], [9.624, 1.876, 22.015], [4.892, 8.407, 17.498], [9.626, 7.129, 22.021], [2.627, 5.686, 23.541], [6.658, 9.834, 19.213], [3.298, 4.554, 15.669], [1.143, 0.359, 17.744], [2.528, 9.644, 19.822], [2.626, 3.246, 23.479], [0.87, 3.286, 21.529], [9.626, 0.441, 23.548], [2.625, 1.875, 22.01], [7.874, 3.286, 21.526], [8.92, 5.516, 15.968], [9.625, 5.686, 23.541], [0.876, 6.011, 21.727], [3.091, 7.17, 19.761], [0.875, 8.536, 21.539], [6.004, 10.096, 17.234], [0.875, 9.793, 23.122], [6.126, 7.128, 22.02], [6.124, 3.244, 23.48], [4.264, 8.854, 19.46], [5.186, 3.868, 18.623], [9.924, 1.85, 19.906], [4.376, 6.011, 21.722], [2.625, 8.498, 23.493], [3.41, 5.142, 12.769], [8.089, 4.355, 19.561], [2.384, 6.132, 15.703], [4.378, 10.026, 14.85], [0.684, 5.398, 11.807], [4.554, 2.696, 13.829], [1.911, 1.486, 15.102], [10.12, 7.166, 13.134], [9.54, 8.037, 14.632], [1.842, 1.775, 16.891], [1.19, 6.26, 16.969], [4.682, 3.984, 16.773], [1.42, 9.663, 11.848], [7.711, 2.074, 16.682], [1.932, 3.369, 13.108], [0.398, 8.24, 12.138], [4.458, 0.292, 18.414], [7.647, 6.354, 18.136], [2.339, 1.826, 19.89], [6.9, 6.488, 13.167], [2.658, 4.463, 19.509]]}, "structure_after_r2SCAN": {"cell_angstrom": [10.5, 10.5, 29.0], "elements": "Si O O O O O Si Si Si O O Si O O O O Si O Si O O Si Si O O O Si O O Si O O Si Si O Si O Si O O Si Si Si O O O O O Si O O O O O O O O O Si O O O Si O Si O Si O O O Si O Hf Hf Hf O O O O O O O O O O O O Hf Hf Hf O O Hf Hf Hf O Hf Hf O Hf Hf O O O O O Hf O O O Hf Hf O Hf O O O Hf O Hf O O O O O O O O Hf O O O O O O Hf Hf Hf O Hf O O O O O Li Ti O O O O Ti O Ti O Ti Li Ti O O O O O Ti O", "tags": "111000101110100101011000000101000111100011001001010100101011011010010101222211222112211111121122212121211122111121112212211112222212212122211122111111111111111111111", "positions_angstrom": [[7.986, 4.656, 15.18], [9.344, 5.08, 9.964], [5.747, 8.859, 10.322], [1.648, 9.165, 5.83], [3.771, 7.743, 5.452], [7.476, 1.032, 6.093], [1.167, 0.52, 14.287], [8.667, 5.42, 8.506], [3.564, 8.993, 14.102], [0.858, 0.96, 12.732], [6.546, 2.605, 11.108], [5.131, 8.196, 6.239], [8.81, 1.505, 12.222], [7.151, 5.95, 8.386], [3.136, 3.356, 7.395], [6.429, 0.608, 12.746], [9.757, 3.975, 6.484], [5.639, 6.795, 11.868], [4.71, 3.02, 7.367], [3.636, 2.63, 17.321], [1.548, 4.387, 9.543], [0.182, 9.459, 6.446], [2.316, 7.725, 6.148], [6.136, 0.165, 8.115], [9.752, 8.157, 6.109], [8.655, 4.036, 7.672], [6.038, 0.501, 6.556], [1.315, 6.01, 14.157], [9.465, 2.635, 5.679], [0.244, 4.485, 10.538], [4.958, 1.707, 6.429], [1.26, 6.576, 5.729], [10.224, 6.617, 6.294], [4.749, 7.977, 11.268], [3.463, 7.647, 14.966], [5.083, 2.327, 10.435], [7.614, 4.964, 13.635], [5.891, 5.716, 7.397], [1.317, 1.88, 8.697], [0.708, 3.971, 7.201], [6.028, 10.308, 9.691], [3.628, 3.56, 12.754], [0.189, 0.71, 8.856], [9.818, 6.382, 7.865], [5.901, 2.175, 16.277], [0.458, 9.828, 8.022], [9.933, 0.17, 5.73], [4.83, 0.721, 10.341], [9.016, 1.282, 6.446], [3.881, 3.01, 11.244], [6.062, 6.858, 6.223], [10.501, 0.446, 10.422], [9.345, 1.273, 8.067], [4.539, 5.926, 8.289], [3.601, 7.555, 10.159], [2.402, 7.455, 7.759], [0.031, 2.991, 11.085], [9.585, 5.311, 5.556], [10.305, 1.512, 11.649], [8.47, 3.103, 15.183], [4.741, 8.423, 7.81], [2.095, 9.693, 13.977], [1.833, 5.069, 12.952], [5.104, 2.772, 8.912], [7.35, 1.262, 11.612], [5.697, 9.625, 5.733], [1.774, 3.389, 8.266], [6.542, 4.821, 16.034], [5.662, 4.224, 6.798], [9.733, 8.362, 17.499], [3.788, 7.325, 8.565], [7.45, 0.289, 10.321], [4.467, 4.607, 23.043], [7.967, 9.86, 23.061], [6.216, 1.943, 21.946], [7.967, 0.828, 21.668], [0.926, 3.097, 17.401], [8.52, 7.243, 12.408], [6.218, 8.566, 23.43], [4.468, 3.354, 21.458], [7.97, 8.609, 21.476], [9.624, 7.199, 19.842], [10.332, 0.326, 15.13], [6.214, 5.755, 23.475], [6.213, 0.509, 23.482], [6.516, 7.266, 14.701], [6.259, 1.851, 19.903], [6.286, 6.936, 16.682], [8.171, 8.293, 19.179], [4.338, 5.708, 19.388], [5.957, 7.256, 19.819], [4.467, 0.827, 21.661], [5.613, 1.171, 14.394], [0.91, 10.554, 19.6], [4.466, 9.862, 23.058], [0.966, 0.828, 21.662], [0.966, 4.609, 23.048], [4.38, 2.231, 19.202], [4.469, 8.607, 21.474], [9.096, 9.452, 15.947], [7.965, 4.607, 23.046], [8.363, 0.5, 17.424], [2.717, 0.511, 23.479], [3.981, 8.777, 12.504], [9.43, 9.968, 19.63], [7.22, 10.834, 15.364], [2.718, 7.197, 21.955], [9.713, 3.315, 23.421], [7.979, 2.827, 18.108], [4.544, 5.952, 17.338], [0.974, 3.626, 19.346], [9.894, 6.313, 17.628], [9.72, 8.568, 23.431], [8.138, 1.121, 19.342], [10.005, 4.824, 18.953], [7.362, 8.664, 16.816], [7.967, 6.083, 21.663], [9.716, 1.946, 21.95], [4.986, 8.488, 17.455], [9.718, 7.198, 21.956], [2.718, 5.756, 23.476], [6.75, 9.906, 19.116], [3.456, 4.608, 15.586], [1.286, 0.391, 17.69], [2.649, 9.761, 19.836], [2.718, 3.316, 23.414], [0.962, 3.355, 21.464], [9.718, 0.511, 23.483], [2.717, 1.944, 21.944], [7.966, 3.356, 21.461], [9.106, 5.564, 15.889], [9.716, 5.756, 23.476], [0.968, 6.08, 21.662], [3.185, 7.267, 19.684], [0.967, 8.606, 21.474], [6.067, 10.167, 17.174], [0.967, 9.862, 23.057], [6.217, 7.198, 21.954], [6.216, 3.314, 23.415], [4.355, 8.96, 19.413], [5.32, 3.975, 18.575], [10.035, 1.934, 19.824], [4.468, 6.08, 21.657], [2.717, 8.568, 23.428], [3.447, 5.227, 12.64], [8.103, 4.452, 19.244], [2.56, 6.182, 15.697], [4.547, 10.079, 14.848], [0.686, 5.413, 11.823], [4.665, 2.836, 13.731], [2.133, 1.548, 15.056], [10.224, 7.26, 13.152], [9.73, 8.164, 14.651], [1.989, 1.821, 16.862], [1.352, 6.322, 16.955], [4.838, 4.032, 16.713], [1.722, 9.624, 11.966], [7.801, 2.075, 16.502], [2.005, 3.448, 13.122], [0.608, 8.251, 12.154], [4.55, 0.401, 18.352], [7.776, 6.475, 18.013], [2.421, 1.906, 19.818], [7.012, 6.611, 13.1], [2.759, 4.535, 19.451]]}, "run_times": ["melt and quench of 2 cells with the learned potential PET-MAD, 64 runs (165 atoms): 2,270 to 5,485 s each on 4 vCPUs (AMD EPYC, Intel Xeon).", "r²SCAN relaxation, 128 runs (165 atoms): 124 to 843 s each on 16 vCPUs (AMD EPYC, Intel Xeon).", "HSE06 single point, 4 runs (165 atoms): 485 to 1,230 s each on 16 vCPUs (AMD EPYC, Intel Xeon)."]}